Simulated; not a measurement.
{"formula": "La6PtAs2Se3", "space_group": "C2/m", "property": "electric field gradients and quadrupole couplings", "method": {"name": "r²SCAN+rVV10", "program": "dft", "known_error": "In our tests on 74 crystals, none a known magnet or with a U, 83 quadrupole couplings lay typically 10% from the measured ones, but small ones can be far off, and in four salts with nearly degenerate d orbitals Fe's Mössbauer splittings were mostly 1.6 to 3 times too large."}, "notes": ["The gradients are for atoms at rest. Vzz is the tensor's principal value of largest size. A coupling is the size of eQVzz/h, for the isotope's tabulated quadrupole moment Q (Stone, IAEA, INDC(NDS)-0833, 2021). A site's number counts its element's sites in the structure's order.", "Spin–orbit coupling is left out, which can move the gradients at and beside Pt. In our tests it moved some heavy elements' by next to nothing, and Bi's in Bi₂Se₃ by over half.", "The gradients are those of the magnetic state, whose order, uneven filling of the orbitals or slight distortion can give a site a gradient or an asymmetry that the structure's symmetry forbids. Where it makes a site's atoms differ, the largest is given. An NQR line leaves out the hyperfine field of that order, which would split it."], "caution": "Some of these results are doubtful; see the notes after them.", "values": {"sites": {"La1": {"Vzz_1e21_V_per_m2": null}, "La2": {"Vzz_1e21_V_per_m2": 0.67, "asymmetry": 0.22, "isotope": "139La", "quadrupole_coupling_size_MHz": 3.35, "highest_NQR_line_MHz": 0.715}, "La3": {"Vzz_1e21_V_per_m2": 3.29, "asymmetry": 0.96, "isotope": "139La", "quadrupole_coupling_size_MHz": 16.4, "highest_NQR_line_MHz": 3.16}, "Pt": {"Vzz_1e21_V_per_m2": null}, "As": {"Vzz_1e21_V_per_m2": 1.41, "asymmetry": 0.33, "Vzz_axis": "at 60° to its shortest bond (to La)", "isotope": "75As", "quadrupole_coupling_size_MHz": 10.6, "highest_NQR_line_MHz": 5.41}, "Se1": {"Vzz_1e21_V_per_m2": -1.53, "asymmetry": 0.32}, "Se2": {"Vzz_1e21_V_per_m2": -1.27, "asymmetry": 0.94}}}, "structure": {"cell": {"a": 18.927, "b": 4.279, "c": 8.713, "beta": 103.38}, "sites": [["La", "4i", 0.1651, 0, 0.0882], ["La", "4i", 0.1685, 0, 0.5783], ["La", "4i", 0.4985, 0, 0.7617], ["Pt", "2a", 0, 0, 0], ["As", "4i", 0.3333, 0, 0.6658], ["Se", "2c", 0, 0, 0.5], ["Se", "4i", 0.3318, 0, 0.167]], "relaxed_in": "r²SCAN+rVV10", "starting_structure": "a calculated one from the Alexandria database"}, "ground_state": {"method": "r²SCAN+rVV10", "program": "dft", "energy_above_hull_meV_per_atom": 41, "magnetic_order": "ferromagnetic", "kind_of_order_is_decided_in_this_method": false}, "notes_on_the_results": {"notes": ["In 10²¹ V/m², Vzz comes out as +0.7 (asymmetry 0.80) at La1. That isn't given as a value, since it changes much with the k-points.", "In 10²¹ V/m², Vzz comes out as −16.3 (asymmetry 0.50) at Pt. That isn't given as a value, since it's what is left of large parts that cancel, on which our codes have disagreed.", "By Löwdin's projections, As's p orbital along the axis of Vzz holds 1.32 electrons, and the two across it 1.31 each on average. These counts move charge from anions to cations, so they compare only between sites with like neighbours, and to about 0.03 electron. In our tests an imbalance of under 0.2 electron followed the gradient poorly.", "At La2, La3, Se1 and Se2, a coarser mesh of k-points may change the gradient by up to a quarter, or by 0.04 × 10²¹ V/m² where it is small.", "Where the asymmetry is near 1, Vzz's sign and axis say little.", "The remaining notes are on the crystal's structure and ground state.", "The magnetic order is undecided, since the lowest states are too close to rank with confidence. DFT often gives a metal weak moments that the real one lacks, so this one's may not be real."]}, "run_times": {"this_property": ["r²SCAN+rVV10 single point with electric field gradients, 2 runs (12 atoms, spin-polarised): 79 s (288 k-points) and 2.4 min (600 k-points) on 16 vCPUs (AMD EPYC).", "r²SCAN+rVV10 single point (12 atoms, 288 k-points, spin-polarised): 1.8 min on 16 vCPUs (AMD EPYC).", "Together these used 88 vCPU-minutes."]}}